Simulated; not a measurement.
{"formula": "Ir2GeAs", "space_group": "Pmc2_1", "property": "Bader charges", "method": {"name": "r²SCAN, with Bader's analysis of the density", "program": "our DFT code", "known_error": "In our tests on over 100 crystals, our DFT code's and VASP's mean charges of an element differed by 0.01 e in the median, and by about 0.3 e at most, in perchlorates, where our DFT code's match a calculation with all the electrons."}, "notes": ["Sites are numbered by element in the order of the structure's list, and are given only where an element's atoms differ by 0.05 e or more.", "A Bader charge is not an oxidation state: in a salt it's usually smaller, and in an alloy it also counts how the atoms share the space.", "Our own script averages the atoms' charges, and gives any maximum of the density on a bond between two like atoms of a non-metal or metalloid to those atoms.", "Electrons between the atoms, as in an electride, count as an atom's unless the density has a maximum there.", "The values leave out spin–orbit coupling."], "values": {"mean_charges_e": {"Ir": -0.44, "Ge": 0.63, "As": 0.25}, "charges_of_unlike_sites_e": {"Ir1": -0.37, "Ir2": -0.51}, "mean_basin_volumes_Å3": {"Ir": 17.8, "Ge": 12.7, "As": 14.6}}, "structure": {"cell": {"a": 3.683, "b": 6.147, "c": 5.565}, "sites": [["Ir", "2a", 0, 0.0432, 0], ["Ir", "2b", 0.5, 0.4492, 0.02], ["Ge", "2a", 0, 0.3412, 0.708], ["As", "2b", 0.5, 0.1692, 0.3294]], "relaxed_in": "r²SCAN", "starting_structure": "a calculated one from the Open Quantum Materials Database"}, "ground_state": {"method": "r²SCAN", "program": "our DFT code", "energy_above_hull_meV_per_atom": 45, "magnetic_order": "none"}, "run_times": {"this_property": ["Our DFT code, r²SCAN single point with Bader charges (8 atoms, 672 k-points): 32 s on 4 vCPUs (AMD EPYC)."]}}